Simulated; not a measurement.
{"formula": "CaMnAl11", "space_group": "C2/m", "property": "altermagnetism and spin splitting", "method": {"name": "r²SCAN", "program": "dft", "known_error": "Its classing of a given order agreed with a second analysis for all 137 antiferromagnets in our tests, so it is as sure as the calculated order and structure."}, "notes": ["The remaining notes are on the crystal's structure and ground state.", "r²SCAN can give a metal moments that are too large, or that the real one lacks, and can choose the wrong order."], "values": {"is_altermagnet": false, "largest_spin_moment_within_a_sphere_μB": 2.7}, "structure": {"cell": {"a": 5.215, "b": 12.85, "c": 7.034, "beta": 110.7}, "sites": [["Ca", "2a", 0, 0, 0], ["Mn", "2d", 0, 0.5, 0.5], ["Al", "2c", 0, 0, 0.5], ["Al", "4e", 0.25, 0.25, 0], ["Al", "8j", 0.1052, 0.3911, 0.2261], ["Al", "8j", 0.189, 0.1736, 0.36]], "relaxed_in": "r²SCAN", "starting_structure": "a calculated one from the Alexandria database"}, "ground_state": {"method": "r²SCAN", "program": "dft", "energy_above_hull_meV_per_atom": 21, "magnetic_order": "antiferromagnetic"}, "notes_on_the_results": {"notes": ["In the calculated order, spins are parallel out to 5.22 Å, and opposed in all of the Mn–Mn pairs at 6.93 Å and in none at 7.03 Å. The real crystal's pattern can be another.", "It isn't an altermagnet, since a translation takes one spin's atoms to the other's, which makes the two spins' bands the same at every k-point. None of the orders that were searched is one."]}}